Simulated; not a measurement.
{"formula": "C14H12IN3O6", "space_group": "P-1", "property": "Bader charges", "method": {"name": "r²SCAN+rVV10, with Bader's analysis of the density", "program": "our DFT code", "known_error": "In our tests on over 100 crystals, our DFT code's and VASP's mean charges of an element differed by 0.01 e in the median, and by about 0.3 e at most, in perchlorates, where our DFT code's match a calculation with all the electrons."}, "notes": ["Sites are numbered by element in the order of the structure's list, and are given only where an element's atoms differ by 0.05 e or more.", "A Bader charge is not an oxidation state: in a salt it's usually smaller, and in an alloy it also counts how the atoms share the space.", "Our own script averages the atoms' charges, and gives any maximum of the density on a bond between two like atoms of a non-metal or metalloid to those atoms.", "The values leave out spin–orbit coupling."], "caution": "The crystal's structure or ground state is in some doubt; see the notes after the results.", "values": {"mean_charges_e": {"C": 0.18, "H": 0.2, "O": -0.74, "N": -0.18, "I": 0.12}, "charges_of_unlike_sites_e": {"C1": -0.03, "C2": 0.0, "C3": -0.01, "C4": -0.03, "C5": 0.49, "C6": -0.01, "C7": -0.29, "C8": 0.26, "C9": 0.03, "C10": 0.05, "C11": 0.04, "C12": 0.26, "C13": 0.05, "C14": 1.71, "H1": 0.06, "H2": 0.05, "H3": 0.02, "H4": 0.05, "H5": 0.07, "H6": 0.05, "H7": 0.45, "H8": 0.46, "H9": 0.14, "H10": 0.14, "H11": 0.66, "H12": 0.19, "O1": -0.5, "O2": -0.48, "O3": -0.51, "O4": -0.48, "O5": -1.25, "O6": -1.23, "N1": -1.28, "N2": 0.38, "N3": 0.36}, "mean_basin_volumes_Å3": {"C": 9.5, "H": 5.6, "O": 16.4, "N": 9.7, "I": 47.1}}, "structure": {"cell": {"a": 8.281, "b": 8.714, "c": 11.745, "alpha": 111.17, "beta": 102.09, "gamma": 94.35}, "sites": [["C", "2i", 0.0018, 0.2706, 0.0994], ["C", "2i", 0.0019, 0.435, 0.2009], ["C", "2i", 0.0084, 0.7428, 0.3955], ["C", "2i", 0.0655, 0.404, 0.6027], ["C", "2i", 0.0717, 0.5591, 0.6994], ["C", "2i", 0.0743, 0.5837, 0.1999], ["C", "2i", 0.0772, 0.7363, 0.2959], ["C", "2i", 0.3797, 0.3078, 0.7797], ["C", "2i", 0.3922, 0.4749, 0.8548], ["C", "2i", 0.4451, 0.2539, 0.675], ["C", "2i", 0.4543, 0.4542, 0.2775], ["C", "2i", 0.472, 0.623, 0.3506], ["C", "2i", 0.4765, 0.5944, 0.8254], ["C", "2i", 0.487, 0.7734, 0.9029], ["H", "2i", 0.0131, 0.8603, 0.4723], ["H", "2i", 0.054, 0.2869, 0.0262], ["H", "2i", 0.0764, 0.1928, 0.1371], ["H", "2i", 0.1249, 0.8004, 0.945], ["H", "2i", 0.1199, 0.3995, 0.5255], ["H", "2i", 0.1293, 0.5791, 0.1228], ["H", "2i", 0.1339, 0.8145, 0.7534], ["H", "2i", 0.1961, 0.6953, 0.6243], ["H", "2i", 0.3363, 0.512, 0.9339], ["H", "2i", 0.3889, 0.3629, 0.3014], ["H", "2i", 0.4277, 0.0048, 0.0754], ["H", "2i", 0.431, 0.123, 0.6162], ["O", "2i", 0.243, 0.2313, 0.9077], ["O", "2i", 0.2715, 0.0368, 0.739], ["O", "2i", 0.3262, 0.5598, 0.4793], ["O", "2i", 0.4224, 0.8199, 0.5276], ["O", "2i", 0.4214, 0.818, 0.9922], ["O", "2i", 0.4291, 0.1254, 0.1313], ["N", "2i", 0.1532, 0.7012, 0.6999], ["N", "2i", 0.291, 0.1831, 0.8108], ["N", "2i", 0.4014, 0.6717, 0.4599], ["I", "2i", 0.1897, 0.9565, 0.2904]], "relaxed_in": "r²SCAN+rVV10", "starting_structure": "a measured one from the Crystallography Open Database"}, "ground_state": {"method": "r²SCAN+rVV10", "program": "our DFT code", "energy_above_hull_meV_per_atom": 400, "magnetic_order": "none"}, "notes_on_the_results": {"notes": ["The remaining notes are on the crystal's structure and ground state.", "In our tests on crystals of molecules, so narrow a gap in r²SCAN+rVV10 was typically 25 to 40% narrower than HSE06's, which may itself be too narrow."]}, "run_times": {"this_property": ["Our DFT code, r²SCAN+rVV10 single point with Bader charges (72 atoms, 60 k-points): 68 s on 16 vCPUs (Intel Xeon)."]}}